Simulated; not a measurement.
{"formula": "CuSeO3", "space_group": "P2_1/c", "property": "refractive index and optical absorption", "method": {"name": "r²SCAN by independent particles, moved to HSE06's gap, without excitons, local fields, phonons or spin–orbit coupling", "program": "dft", "known_error": "We have no test on magnets, and in our tests on 54 other crystals with direct gaps over 1.2 eV, it missed the refractive index measured below the gap by 3% on average."}, "notes": ["The onsets share the error of HSE06's gap. In our tests on nine magnetic oxides of copper, HSE06's gap was always wider than the measured one, by 1.4 eV on average.", "The remaining notes are on the crystal's structure and ground state.", "r²SCAN can choose the wrong magnetic order, or give one to a crystal that really has none."], "caution": "Some of these results are doubtful; see the notes after them.", "structure": {"cell": {"a": 7.726, "b": 8.307, "c": 10.634, "beta": 127.54}, "sites": [["Cu", "4e", 0.0564, 0.2041, 0.0279], ["Cu", "4e", 0.2963, 0.0983, 0.8847], ["Se", "4e", 0.1475, 0.0335, 0.3294], ["Se", "4e", 0.4053, 0.6367, 0.2095], ["O", "4e", 0.0279, 0.5689, 0.3696], ["O", "4e", 0.0384, 0.0604, 0.6594], ["O", "4e", 0.1619, 0.221, 0.4104], ["O", "4e", 0.2499, 0.6981, 0.6604], ["O", "4e", 0.3532, 0.2209, 0.2293], ["O", "4e", 0.4586, 0.5829, 0.3888]], "relaxed_in": "r²SCAN", "starting_structure": "a measured one from the Crystallography Open Database"}, "values": {"refractive_index_at_long_wavelengths": 1.95, "electronic_permittivity": 3.8, "refractive_index_at_589_nm": 2.01, "refractive_index_at_589_nm_by_polarisation": {"along b": 1.95, "at 17° from a": 2.03, "at 54° from c": 2.05}, "birefringence_at_long_wavelengths": 0.088, "birefringence_at_589_nm": 0.098, "abbe_number": 20, "onset_of_direct_absorption_at_1_per_μm_eV": 3.71, "onset_above_band_gap_eV": 0.07, "onset_of_direct_absorption_at_10_per_μm_eV": 3.91, "direct_absorption_at_589_nm_per_μm": 0, "efficiency_of_an_ideal_solar_cell_0.5_μm_thick_by_direct_absorption_percent": 0.6}, "ground_state": {"method": "r²SCAN", "program": "dft", "energy_above_hull_meV_per_atom": 0, "magnetic_order": "antiferromagnetic"}, "notes_on_the_results": {"notes": ["Every transition is moved up by 2.32 eV, which makes the least direct gap 3.65 eV, as in HSE06. That is also its band gap, to within 0.02 eV.", "The transition across r²SCAN's least direct gap is forbidden or nearly so: its Kane energy 2|p|²/m is under 0.01 eV. No transition at that point up to 3.0 eV higher has a mean Kane energy of 1 eV.", "Some polarisation reaches 1 per μm at 3.67 eV, and at 3.77 eV all of them do, a spread of 0.10 eV. The first polarisation lies along b and the last at 25° from c, 90° apart.", "Up to 11 eV, the mean ε₂, smoothed by 0.1 eV, has peaks of 3.3 at 4.2 eV and 3.9 at 8.0 eV.", "The shift exceeds the gap that it corrects, so the strength of the absorption near the edge is uncertain. Where that absorption is strong, the index is uncertain too, even at long wavelengths. In a magnet one shift for all transitions is crude, and those within an ion's own shell, which colour many such crystals, are missing.", "The remaining notes are on the crystal's structure and ground state.", "Without a U, the gap in r²SCAN of a compound with moments on an open d shell can be several times too narrow."]}, "run_times": {"this_property": ["HSE06 single point with band energies (80 atoms, 6 k-points, bands at 2 k-points, spin-polarised): 2.2 min on 32 vCPUs (AMD EPYC).", "r²SCAN single point with independent-particle optics (80 atoms, 48 k-points, 657 bands, k·p interpolation between the k-points, spin-polarised): 7.7 min on 16 vCPUs (AMD EPYC).", "r²SCAN single point with independent-particle optics (80 atoms, 48 k-points, 1 k-point for the optics, 101 empty bands, spin-polarised): 4.7 min on 16 vCPUs (AMD EPYC).", "Together these used 4.5 vCPU-hours."]}}